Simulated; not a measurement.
{"material": "amorphous W₅₂Ta₂₆Si₁₅P₇", "family": "amorphous metals", "design": {"base": "W", "second": "Si", "second_percent": 15, "third": "Ta", "third_percent": 26, "fourth": "P", "fourth_percent": 7}, "nominal_atomic_percent": {"P": 7.0, "Si": 15.0, "Ta": 26.0, "W": 52.0}, "method": "One cell of this glass, which learned potentials quenched from the melt and DFT then relaxed. One cell's values scatter about the glass's. So fast a quench leaves more disorder than a real glass has, and the composition may really crystallise or unmix. VASP then calculated the cells in r²SCAN at one k-point, without spin. A cell counts as relaxed if no force is over 0.15 eV/Å. For the moduli, our DFT code relaxed the atoms of this cell further, to a tolerance of 0.01 eV/Å, in r²SCAN at one k-point, at VASP's volume and with spin treated as in VASP. No atom moved by more than 0.04 Å. Our DFT code then relaxed the atoms again under each of six strains, at ±1%. A cell gives no moduli if an atom then moves by over 0.15 Å. One k-point is coarse for a metal, so a finer mesh could move the moduli either way. The moduli are Voigt's averages, an upper bound. Neighbours are counted within the mean of their solid-angle shells (but within 0.4 Å of the sum of their covalent radii for a pair of B or P with B, Si, P or Ge), and their means are over the atoms. The mean bond length averages each kind of bond's median. The formation energy is from the elements' crystals and molecules, whose runs had their own cutoff and k-meshes, with no correction.", "check_against_measurements": {"summary": "Against measurements on amorphous metals, this method's mean error, and its root-mean-square error in a change, were: density 3% high and 9% (31 cases); Young's modulus 9% low and 17% (58 cases, and 2 with no value). Over amorphous materials of all sorts, they were 1% high and 2% for 50 bond lengths, and 1% high and 13% for 53 coordination numbers. No formation energy or thermal conductivity was compared. Magnetisations were compared almost only for alloys rich in Fe, Co and Ni. The spins start parallel, so a dilute alloy can keep a moment here and really be no ferromagnet, as Co₄₅Y₅₅ did, with 0.12 T. Moduli for which DFT relaxed the atoms under strain, as here, weren't compared with measurements. In those that were, a learned potential proposed how the atoms shift, which relaxes them less fully, and so gives stiffer values. So this record's method is probably further below measured moduli, on average, than that comparison shows.", "properties": {"density": {"bar": "missed, with an error in a change of 9%, against a bar of 5.5% and 80% for predicting no change", "least_change_taken_as_resolved": "10%"}, "Young's modulus": {"bar": "unchecked", "least_change_taken_as_resolved": "22%"}}}, "atoms_in_the_cell": {"P": 7, "Si": 15, "Ta": 25, "W": 51}, "density_g_per_cm3": 15.36, "youngs_modulus_gpa": 206.056, "mean_coordination": 12.245, "mean_bond_length_angstrom": 2.849, "formation_energy_ev_per_atom": 0.014, "bulk_modulus_gpa": 240.489, "shear_modulus_gpa": 75.913, "failures": [], "structure_from_the_learned_potential": {"cubic_cell_side_angstrom": 11.636, "positions_angstrom": {"P": [[2.068, 2.163, 8.055], [10.298, 5.618, 9.772], [9.803, 9.651, 3.182], [4.18, 5.94, 6.152], [6.964, 7.42, 8.418], [5.605, 3.952, 9.288], [5.464, 8.142, 2.263]], "Si": [[10.262, 8.312, 7.724], [7.243, 8.542, 5.505], [8.033, 10.15, 10.291], [6.737, 0.231, 8.725], [11.122, 6.097, 5.691], [8.315, 7.265, 0.757], [11.386, 4.938, 1.46], [7.393, 11.566, 2.728], [3.088, 2.179, 0.928], [3.4, 10.561, 9.999], [3.731, 11.483, 4.496], [5.525, 2.199, 0.264], [2.491, 5.726, 9.042], [8.847, 1.701, 4.457], [8.163, 3.769, 7.368]], "Ta": [[1.117, 11.307, 8.966], [5.106, 8.138, 6.891], [8.081, 9.734, 7.739], [4.463, 6.118, 1.402], [0.603, 4.732, 3.817], [0.425, 4.503, 8.021], [0.933, 2.109, 10.31], [4.173, 8.797, 0.118], [4.769, 0.368, 2.044], [9.737, 3.718, 3.003], [1.961, 6.574, 6.629], [3.979, 1.6, 9.566], [9.676, 9.492, 0.714], [4.968, 6.556, 9.828], [10.227, 6.924, 2.727], [1.772, 3.392, 5.874], [2.374, 6.716, 11.244], [10.124, 0.462, 2.55], [7.411, 5.45, 2.401], [3.182, 9.289, 2.733], [7.264, 3.722, 4.807], [8.481, 6.04, 4.961], [7.512, 2.402, 10.164], [5.997, 1.328, 4.504], [8.252, 0.397, 0.382]], "W": [[0.901, 7.744, 4.402], [3.909, 1.48, 6.503], [2.446, 11.483, 0.411], [5.012, 3.584, 2.487], [9.716, 0.496, 9.477], [11.605, 10.392, 4.602], [6.731, 9.794, 0.937], [9.104, 4.923, 0.221], [1.627, 0.184, 2.845], [5.522, 11.453, 11.019], [1.576, 0.347, 5.966], [2.872, 8.376, 8.835], [10.704, 9.686, 9.672], [11.38, 11.629, 0.058], [0.373, 7.212, 9.114], [3.674, 4.127, 10.915], [6.315, 5.405, 7.113], [0.595, 2.391, 1.785], [3.014, 9.177, 5.494], [10.495, 10.999, 6.959], [9.814, 8.393, 5.371], [1.283, 9.221, 11.205], [1.501, 7.064, 1.998], [5.72, 9.922, 3.931], [5.906, 10.899, 6.401], [9.882, 3.293, 9.187], [9.493, 5.957, 7.528], [6.063, 2.409, 7.387], [3.736, 4.082, 7.793], [0.575, 4.635, 10.849], [8.445, 1.235, 6.968], [8.438, 10.869, 4.906], [10.08, 2.418, 0.205], [2.3, 4.437, 1.592], [10.205, 3.648, 5.93], [0.843, 9.215, 7.012], [11.37, 1.77, 7.492], [3.118, 5.674, 3.93], [6.308, 4.575, 0.004], [5.62, 9.472, 9.246], [7.838, 8.324, 3.043], [7.721, 5.29, 9.489], [11.052, 7.219, 0.101], [8.936, 7.683, 9.951], [4.639, 3.787, 5.186], [7.595, 2.576, 1.881], [0.437, 9.544, 2.061], [5.741, 6.55, 4.281], [2.89, 2.316, 3.74], [11.576, 1.863, 4.476], [3.505, 10.724, 7.524]]}}, "structure_relaxed_by_dft": {"cubic_cell_side_angstrom": 11.626, "positions_angstrom": {"P": [[2.136, 2.061, 8.014], [10.269, 5.775, 9.773], [9.844, 9.59, 3.224], [4.18, 5.934, 6.11], [6.965, 7.415, 8.262], [5.663, 4.004, 9.262], [5.388, 8.22, 2.264]], "Si": [[10.264, 8.346, 7.745], [7.276, 8.478, 5.509], [8.04, 10.468, 10.192], [6.418, 0.223, 8.622], [11.168, 6.029, 5.739], [8.296, 7.152, 0.831], [11.387, 4.886, 1.454], [7.322, 11.069, 2.642], [3.089, 2.162, 0.87], [3.443, 10.62, 9.986], [3.69, 11.504, 4.445], [5.573, 2.178, 0.245], [2.533, 5.759, 9.072], [8.853, 1.65, 4.543], [8.178, 3.819, 7.312]], "Ta": [[1.098, 11.276, 9.007], [5.087, 8.161, 6.846], [8.061, 9.743, 7.723], [4.487, 6.128, 1.451], [0.584, 4.637, 3.83], [0.429, 4.56, 8.021], [1.05, 2.143, 10.351], [4.208, 8.921, 0.113], [4.79, 0.365, 2.036], [9.733, 3.665, 3.016], [2.0, 6.642, 6.661], [3.987, 1.612, 9.596], [9.596, 9.494, 0.763], [5.057, 6.628, 9.852], [10.16, 6.827, 2.745], [1.808, 3.396, 5.909], [2.444, 6.771, 11.284], [10.033, 0.417, 2.558], [7.352, 5.426, 2.458], [3.049, 9.295, 2.706], [7.252, 3.646, 4.721], [8.47, 5.977, 5.005], [7.522, 2.37, 10.043], [6.066, 1.221, 4.483], [8.109, 0.456, 0.463]], "W": [[0.891, 7.706, 4.397], [3.963, 1.482, 6.466], [2.452, 11.469, 0.404], [4.972, 3.458, 2.423], [9.882, 0.662, 9.486], [0.024, 10.349, 4.608], [6.865, 9.263, 0.515], [9.156, 4.873, 0.206], [1.601, 0.186, 2.829], [5.574, 11.481, 10.992], [1.584, 0.364, 5.992], [2.945, 8.412, 8.904], [10.566, 9.704, 9.716], [11.347, 0.003, 0.087], [0.444, 7.281, 9.103], [3.753, 4.132, 10.924], [6.333, 5.415, 7.058], [0.584, 2.339, 1.781], [2.993, 9.227, 5.503], [10.496, 10.996, 6.961], [9.855, 8.323, 5.366], [1.241, 9.243, 11.204], [1.389, 6.959, 1.996], [5.565, 9.803, 4.071], [5.907, 10.859, 6.364], [9.883, 3.381, 9.176], [9.492, 6.014, 7.541], [6.08, 2.478, 7.376], [3.79, 4.131, 7.803], [0.612, 4.72, 10.821], [8.46, 1.265, 7.078], [8.407, 10.821, 4.932], [10.08, 2.431, 0.172], [2.329, 4.417, 1.613], [10.207, 3.577, 5.953], [0.852, 9.236, 7.047], [11.421, 1.796, 7.493], [3.074, 5.655, 3.938], [6.311, 4.598, 11.607], [5.749, 9.359, 9.345], [7.755, 8.372, 3.0], [7.762, 5.336, 9.502], [10.973, 7.233, 0.076], [8.429, 7.907, 10.104], [4.659, 3.759, 5.166], [7.631, 2.763, 1.703], [0.397, 9.486, 2.029], [5.716, 6.639, 4.278], [2.862, 2.306, 3.754], [11.561, 1.773, 4.477], [3.511, 10.736, 7.528]]}}, "run_times": ["tight r²SCAN relaxation in our DFT code, 6 runs (98 to 102 atoms): 25 to 76 s each on 16 vCPUs (AMD EPYC, Intel Xeon).", "r²SCAN relaxations in our DFT code at a strain of each sign, 36 runs (98 to 102 atoms): 63 to 166 s each on 16 vCPUs (AMD EPYC, Intel Xeon)."]}